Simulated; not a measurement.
{"formula": "YAlO3", "space_group": "R-3c", "property": "band gap", "method": {"name": "HSE06, without phonons or spin–orbit coupling, but for the values that name the coupling", "program": "dft"}, "notes": ["HSE06's band edges were sought on its k-mesh, at points where the ground state's bands lie at or near their edges, and where its own levels pointed to a narrower gap. So a place that symmetry doesn't fix is usually taken from those bands, and is only rough.", "Coordinates of k are in the reciprocal axes of the conventional cell."], "caution": "The crystal's structure or ground state is in some doubt; see the notes after the results.", "structure": {"cell": {"a": 5.261, "c": 12.638}, "sites": [["Y", "6a", 0, 0, 0.25], ["Al", "6b", 0, 0, 0], ["O", "18e", 0.4264, 0, 0.25]], "relaxed_in": "r²SCAN", "starting_structure": "a calculated one from the Open Quantum Materials Database"}, "values": {"band_gap_eV": 6.75, "gap_type": "indirect", "valence_top_at": "Γ", "conduction_bottom_at": "near k = (0.12, 0, 0.13)", "least_direct_gap_eV": 6.79, "least_direct_gap_at": "near k = (0.09, 0, 0.03)", "band_gap_with_spin_orbit_eV": 6.75}, "ground_state": {"method": "r²SCAN", "program": "dft", "energy_above_hull_meV_per_atom": 26, "band_gap_eV": 5.67, "magnetic_order": "none"}, "notes_on_the_results": {"notes": ["At their nearest, the two edges' k-points lie 0.18 Å⁻¹ apart.", "Spin–orbit coupling doesn't change the gap in r²SCAN on this structure, and so is taken not to change HSE06's.", "The remaining notes are on the crystal's structure and ground state.", "The crystal lies 26 meV per atom above another structure of this formula, one from the Materials Project in space group Pnma."], "on_the_method": {"known_error": "In our tests on 19 crystals other than halides to which it gave over 6 eV, HSE06 missed the measured gap, mostly an edge of absorption, by 0.65 eV on average, and was usually too narrow."}}, "run_times": {"this_property": ["HSE06 single point with band energies (10 atoms, 4×4×4 k-mesh, bands at 2 k-points): 7 s on 16 vCPUs (AMD EPYC).", "r²SCAN+SOC single point with band energies (10 atoms, 108 k-points, with a search for the band edges over many further k-points): 8 s on 16 vCPUs (AMD EPYC).", "Together these used 4.0 vCPU-minutes.", "Of these, the runs added for a study of the band edges with spin–orbit coupling (methods run: r²SCAN+SOC) used 2.1 vCPU-minutes.", "A calculation may also rest on runs that weren't added for it."]}}